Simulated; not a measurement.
{"formula": "C8H10K2O10", "space_group": "P2_1/c", "property": "relaxed structure and formation energy", "method": {"name": "r²SCAN+rVV10", "program": "dft", "known_error": "On molecular and organic crystals with hydrogen in our tests, none with a Hubbard U, it put 14 formation energies 0.1 eV per atom below their measured enthalpies, and made volumes 5% too small, on average. Its competing phases and elements may have used any of our builds. Put on one zero, their energies agreed within 0.13 meV per atom in nine of ten, but about one magnetic run in fifty ended in another state."}, "notes": ["The hull is built from a list of measured and predicted phases of these elements, in the same method. Most of those were relaxed by a learned potential and then loosely by DFT, which in a few left the potential's cell as it was.", "The formation energy leaves out zero-point energy, which matters with so much hydrogen.", "An organic compound can lie far above the hull and still keep, since its bonds change only over high barriers.", "The groups are judged by their atoms' distances, and leave out bonds to metals.", "A label such as H1 counts that element's sites, in the structure's order.", "The formation energy is relative to bcc K, H₂ molecules, graphite and O₂ molecules.", "Our list of phases has no other structure of this formula, so none was compared.", "The gap in r²SCAN+rVV10 is typically 20 to 30% too narrow, by our tests."], "values": {"formation_energy_eV_per_atom": -0.976, "energy_above_hull_meV_per_atom": 117, "cohesive_energy_eV_per_atom": 4.82, "band_gap_eV": 4.89, "gap_is_direct": true, "least_direct_gap_eV": 4.89, "density_g_per_cm3": 1.99, "volume_Å3_per_atom": 9.59, "magnetic_order": "none", "covalent_groups_of_non_metals_per_formula_unit": {"C8H6O8": 1, "H2O": 2}, "dimensions_of_bonding": 3, "is_polar": false, "nearest_neighbours_Å": {"H–O": 0.97, "H–C": 1.09, "C–O": 1.23, "K–O": 2.56}, "neighbours": {"K": "8 O (7 at 2.56 to 2.91 and 1 at 3.32 Å) [1 more O at 3.46 Å]", "H1 and H2": "1 C at 1.09 Å", "H3": "2 O at 1.06 and 1.41 Å (173° apart)", "H4 and H5": "1 O at 0.97 to 0.98 Å, facing 1 O at 1.84 to 1.90 Å (O–H···O 171 to 176°)", "C1 and C3": "1 H at 1.09 Å and 3 C at 1.50 to 1.57 Å", "C2 and C4": "2 O at 1.23 to 1.31 Å (121 to 122° apart) and 1 C at 1.50 to 1.51 Å", "O1": "1 C at 1.24 Å and 2 K at 2.56 and 2.79 Å", "O2": "1 C at 1.28 Å, 1 H at 1.41 Å and 1 K at 2.91 Å", "O3": "1 C at 1.23 Å and 2 K at 2.77 and 3.32 Å", "O4": "2 H at 0.97 and 0.98 Å (106° apart) and 2 K at 2.71 and 2.82 Å (K–O–K 93°)", "O5": "1 H at 1.06 Å, 1 C at 1.31 Å and 1 K at 2.81 Å"}, "shortest_distances_of_other_pairs_Å": {"K–C": 3.13}, "lowest_mixture_of_other_formulas": [{"formula": "H2O", "space_group": "R-3", "share_of_atoms": 0.4, "formation_energy_eV_per_atom": -1.067, "structure_is_from": "the Materials Project"}, {"formula": "KHCO3", "space_group": "P-1", "share_of_atoms": 0.4, "formation_energy_eV_per_atom": -1.664, "structure_is_from": "the Materials Project"}, {"formula": "C", "share_of_atoms": 0.2}], "energy_above_that_mixture_meV_per_atom": 117}, "structure": {"cell": {"a": 6.106, "b": 15.3, "c": 7.574, "beta": 125.58}, "sites": [["K", "4e", 0.0025, 0.2078, 0.456], ["H", "4e", 0.1336, 0.0669, 0.2616], ["H", "4e", 0.3096, 0.0575, 0.0555], ["H", "4e", 0.3517, 0.0209, 0.6324], ["H", "4e", 0.4865, 0.1616, 0.384], ["H", "4e", 0.4748, 0.2609, 0.4214], ["C", "4e", 0.084, 0.0049, 0.176], ["C", "4e", 0.1524, 0.5727, 0.8235], ["C", "4e", 0.2008, 0.5023, 0.5381], ["C", "4e", 0.3788, 0.5802, 0.5881], ["O", "4e", 0.079, 0.6462, 0.7396], ["O", "4e", 0.291, 0.5612, 0.0296], ["O", "4e", 0.3161, 0.6405, 0.4604], ["O", "4e", 0.3631, 0.2107, 0.3375], ["O", "4e", 0.3894, 0.0799, 0.7199]], "relaxed_in": "r²SCAN+rVV10", "before_relaxation": {"source": "a measured one from the Crystallography Open Database", "space_group": "P2_1/c", "cell": {"a": 6.268, "b": 15.393, "c": 7.662, "beta": 126.52}, "sites": [["K", "4e", 0.005, 0.2062, 0.4566], ["H", "4e", 0.1254, 0.0609, 0.2538], ["H", "4e", 0.2901, 0.0539, 0.0521], ["H", "4e", 0.358, 0.0326, 0.649], ["H", "4e", 0.458, 0.1749, 0.364], ["H", "4e", 0.467, 0.25, 0.434], ["C", "4e", 0.0844, 0.0042, 0.1758], ["C", "4e", 0.1518, 0.5734, 0.8221], ["C", "4e", 0.199, 0.5015, 0.5401], ["C", "4e", 0.3771, 0.5786, 0.5903], ["O", "4e", 0.0804, 0.6463, 0.7395], ["O", "4e", 0.2877, 0.562, 0.0288], ["O", "4e", 0.3124, 0.638, 0.4609], ["O", "4e", 0.3587, 0.2143, 0.3443], ["O", "4e", 0.3928, 0.0777, 0.7187]]}}, "measured": ["Measured at 100 K: a = 6.268 Å, b = 15.393 Å, c = 7.662 Å and β = 126.52° (Chanthapally et al., Crystal Growth & Design, 2014; COD 4510496). The relaxed volume is 3.1% smaller. In the measured cell, the relaxed fractional coordinates put every atom but H within 0.10 Å of its measured place, and every H within 0.26 Å. A measured place of H is often rough, above all where it was found with X-rays, which hardly see H and put it too near the atom that it is bonded to."], "notes_on_the_results": {"notes": ["DFT reaches this structure both by itself and after a learned potential has taken the relaxation's first steps. No distortion of lower symmetry was looked for, except any that an order of spins or orbitals brings, so the crystal may be unstable against one.", "No moments survive from a start with parallel spins.", "The band gap is direct, at a point near k = (0.29, 0, −0.25). Here k is in the reciprocal axes of the conventional cell."]}, "run_times": {"relaxation_and_ground_state": ["The learned potential PET-MAD, first guess at the structure, which DFT may not use (60 atoms): 39 s on 4 vCPUs (AMD EPYC).", "r²SCAN+rVV10 single point, 3 runs (60 atoms): from 15 s (18 k-points, spin-polarised) to 17 s (72 k-points) on 16 vCPUs (AMD EPYC), summing to 47 s.", "r²SCAN+rVV10 relaxation, 2 runs (60 atoms): 29 s (12 k-points, 12 steps) and 34 s (18 k-points, 13 steps) on 16 vCPUs (AMD EPYC).", "r²SCAN+rVV10 single point with band energies, 2 runs (60 atoms, 18 k-points): 11 s (bands at 12 k-points) and 22 s (bands at 56 k-points) on 16 vCPUs (AMD EPYC).", "Together these used 41 vCPU-minutes."]}}